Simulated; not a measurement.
{"material": "amorphous Ge₄₀Ga₂₅Se₃₅", "nominal_atomic_percent": {"Ga": 25.0, "Ge": 40.0, "Se": 35.0}, "how_its_cells_were_made": "A learned potential (a NEP) cooled 6 melts of about 100 atoms (starting temperature 1200 K) at 0.7 K/ps, under 0.3 GPa, and another, PET-MAD, annealed them. VASP, in r²SCAN+rVV10 without spin, then relaxed each glass's atoms and volume at 0 K. The melts were cooled under a load, which was chosen to bring six trial glasses near their measured densities. So fast a quench leaves more disorder than a real glass has, and the composition may really crystallise or unmix.", "cell": "Number 5 of 6. One cell's values scatter about the glass's.", "atoms_in_the_cell": {"Ga": 24, "Ge": 39, "Se": 34}, "structure": {"method": "A learned potential's quench, last relaxed in r²SCAN+rVV10 by our DFT code.", "cubic_cell_side_angstrom": 13.38, "positions_angstrom": {"Ga": [[8.61, 5.13, 6.23], [0.71, 7.12, 4.04], [8.16, 10.18, 3.18], [8.13, 6.86, 1.06], [3.28, 12.63, 5.3], [0.9, 10.68, 1.82], [11.85, 10.66, 4.73], [7.69, 13.3, 0.81], [4.98, 2.0, 0.66], [7.36, 1.8, 10.85], [9.13, 1.66, 4.71], [3.16, 13.1, 8.85], [8.2, 7.1, 10.72], [7.81, 6.81, 4.63], [12.02, 4.43, 3.65], [4.49, 5.76, 1.91], [0.19, 12.91, 12.18], [4.77, 12.26, 12.0], [1.77, 1.74, 7.22], [2.63, 1.49, 10.51], [9.08, 12.15, 7.06], [11.63, 12.48, 1.58], [5.2, 7.82, 11.52], [6.42, 9.38, 8.03]], "Ge": [[5.46, 0.05, 7.99], [13.07, 5.62, 7.2], [1.84, 9.31, 0.02], [0.74, 6.65, 10.67], [1.64, 6.82, 12.96], [2.84, 3.92, 7.88], [13.11, 8.75, 5.66], [12.88, 3.56, 12.67], [3.94, 9.3, 2.75], [0.3, 1.79, 11.13], [2.97, 7.9, 7.85], [1.09, 9.45, 7.59], [4.9, 4.59, 11.41], [1.99, 11.73, 7.21], [12.4, 12.73, 9.28], [10.68, 0.9, 2.95], [11.67, 4.12, 8.56], [3.42, 11.11, 10.29], [6.26, 8.38, 5.73], [4.47, 4.68, 6.18], [10.4, 6.51, 11.48], [1.73, 5.95, 8.57], [0.1, 13.26, 7.09], [1.26, 10.72, 11.43], [12.24, 5.09, 10.78], [6.27, 2.25, 8.72], [4.18, 3.08, 9.69], [0.16, 8.99, 10.01], [3.14, 7.09, 3.49], [10.84, 1.96, 12.89], [4.33, 3.01, 4.3], [6.57, 2.0, 4.84], [0.74, 5.01, 1.15], [11.74, 1.74, 9.44], [4.47, 9.03, 9.49], [6.66, 3.63, 6.72], [9.47, 10.37, 10.36], [4.14, 7.13, 5.77], [4.02, 6.3, 12.95]], "Se": [[11.92, 10.17, 2.28], [0.67, 13.02, 1.3], [8.6, 8.52, 8.81], [12.38, 6.47, 2.33], [9.93, 5.56, 0.22], [2.31, 10.7, 3.85], [7.36, 8.43, 12.66], [5.85, 10.15, 4.05], [11.05, 12.87, 12.59], [3.37, 0.71, 12.76], [10.33, 3.76, 5.2], [2.46, 1.48, 4.77], [9.06, 1.94, 1.18], [6.56, 3.33, 12.71], [12.53, 12.95, 4.87], [9.19, 8.01, 2.98], [10.87, 11.06, 8.34], [5.77, 13.15, 5.59], [0.66, 4.81, 5.09], [9.72, 2.53, 10.85], [3.55, 3.46, 2.0], [9.45, 4.99, 8.5], [12.52, 2.39, 2.56], [9.38, 10.52, 5.28], [6.3, 5.9, 9.89], [7.14, 11.7, 8.5], [6.81, 5.47, 2.62], [8.77, 11.24, 1.19], [5.74, 0.26, 2.06], [4.21, 9.89, 0.44], [9.31, 1.07, 7.03], [11.39, 8.93, 11.36], [7.18, 12.93, 11.81], [11.5, 7.33, 6.74]]}}, "density": {"method": "The volume that VASP's r²SCAN+rVV10 gave after the learned potential's quench.", "known_error": "It was about 4% under the measured density in 32 chalcogenide glasses and films.", "g_per_cm3": 4.99}, "thermal_conductivity": {"method": "Calculated by the harmonic theory of Allen and Feldman, in r²SCAN+rVV10 without spin, by our plane-wave PAW DFT code. That relaxed the cell's atoms again at its volume, to 0.003 eV/Å, and found its force constants by perturbation theory, at 420 eV and Γ. They were interpolated to 4×4×4 wavevectors, with the long-ranged forces of the Born charges. A mode's diffusivity sums its couplings to the others by the heat flux, and we gave that sum's delta function a Gaussian's standard deviation of 0.55 meV, which is four spacings of the lower half of the modes. The modes have Bose–Einstein statistics, and the structure is frozen at every temperature. Anharmonicity, the long free paths of sound waves, any electrons' heat and a film's interfaces are left out.", "known_error": "It usually reads low, and it failed its check on changes. For about 35 chalcogenide glasses and films at room temperature, it gave a median of about 0.75 of the measured value, and 0.6 to 1.15 for eight in ten. Most bulk selenides read about 0.7, as did Ge₂Sb₂Te₅, the best-measured film, while one laboratory's films and two Te-rich glasses mostly read high. It followed the changes among bulk Ge–Ga–Se glasses, but among like tellurides it did worse than assuming none. Other temperatures are unchecked, and many such glasses soften or crystallise below 600 K.", "at_300_k_w_per_m_k": 0.29, "along_x_y_and_z_at_300_k_w_per_m_k": [0.292, 0.288, 0.291], "by_temperature_w_per_m_k": {"100 K": 0.242, "150 K": 0.269, "200 K": 0.281, "250 K": 0.287, "300 K": 0.29, "400 K": 0.294, "500 K": 0.295, "600 K": 0.296}}, "dielectric_response": {"method": "Perturbation theory in r²SCAN+rVV10 by our DFT code, on one shifted k-point, with the ions' part from the harmonic modes at Γ. One soft mode can dominate that part in a cell.", "known_error": "These weren't checked against measurements, and defect levels in a quenched cell's gap can inflate them. In 99 chalcogenide cells the electronic constant was a median 6% above that of a method in VASP, and the static one 9%. In this cell, the program warned that the k-points may be too few for this response.", "electronic_dielectric_constant": 13.3, "static_dielectric_constant": 18.5, "mean_born_charges_e": {"Ga": 2.27, "Ge": 0.55, "Se": -2.23}}, "run_times": ["r²SCAN+rVV10 relaxation, perturbation theory with a field and Allen–Feldman sums in our DFT code (97 atoms): 2,672 s on 16 vCPUs (AMD EPYC)."]}